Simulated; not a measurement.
{"series": "Guests put into the same voids of amorphous Ru₇₂B₂₈, in which only the guest changes", "guest": "Pd", "host": "amorphous Ru₇₂B₂₈", "what": "One extra Pd atom, put in turn into each cell's roomiest void and the roomiest that lies 4.5 Å or more from that, and the lowest way that was found out of the place in which it comes to rest. That can be the site of a host atom, which it has pushed away. These are single hops, often uphill or with neighbours moving too, and not a path across the film.", "method": "Plane-wave PAW DFT in our DFT code, in neutral cells at the host's own lattice, with a Gaussian smearing of 0.1 eV and no vibrational terms. r²SCAN relaxed the atoms to about 0.025 eV/Å, and ran climbing-image elastic bands to 0.06, at the one k-point (¼, ¼, ¼) and without the program's default test that a top has only one unstable direction. Its energies are single points with a search for lower electronic states, on a shifted 2×2×2 mesh, with a smooth cutoff centred on 510 eV, and are extrapolated to no smearing. PBEsol and RPBE have the same structures, scaled to the host's volume in that functional, with no relaxation or search of their own, so a very low barrier can come out negative. They start from r²SCAN's state, or for a foreign guest from V to Ni afresh, with a moment on it.", "search": "The learned potential PET-MAD-S 1.6 let the guest fall, up to six times, to any lower state that it found within 2 Å or behind a barrier under 0.3 eV. It then pulled it in up to 16 directions until it rested in a well 2 Å or more away, and relaxed up to six of those paths. r²SCAN ran up to four of the lowest. From r²SCAN's start, another learned potential then made bands to up to 32 points around the guest, and r²SCAN ran up to three of the lowest. Where r²SCAN met a lower start, both searches proposed again from there, for up to six rounds in all. r²SCAN's lowest band from the last start that moves the guest 1.8 Å or more is given, with any that ends in a well preferred. In 2 of the voids a like guest's result pointed to a much lower path or site, so its path, or its whole structure with this guest in its place, was tried too, with more rounds from any lower start. ", "definitions": "The solution energy is the cell's with the guest, less the host's and that of an atom of the guest's element. Where the host relaxed to a lower state once the guest was taken out, that state is the reference (host_settled_by_eV). The barrier is the path's top over its start, and the top over the element is the sum of those two. Any settling of the glass along the path counts in its top and end. An element's reference is its crystal, relaxed in each functional: face-centred cubic Pd (μB an atom: 0.4 in r²SCAN, 0.2 in PBEsol, 0.4 in RPBE, though the real metal is no magnet). A rate is (kT/h) exp(−barrier/kT), with that prefactor assumed, for a guest that is already at the start. It ignores the hop back, and so is no rate of diffusion. Neighbours lie within 0.45 Å of the sum of the two covalent radii. Charges and volumes are Bader's, and are null where the program warned of unstable basins at or beside the guest, and for Be, whose charges proved erratic. Moments are Hirshfeld's, and in a host that is otherwise no magnet a small one on the cell alone may be an artefact. atoms_near lists those within 3.6 Å of the guest, by their x, y and z from it in Å. band is at the one k-point, and gives each image's distance of the guest from its start in Å, and its energy in eV. Of the other bands, an unfinished one was usually stopped as too high, so its top is no saddle, and one to no well ends under 0.05 eV below its top. band's_warnings are the program's own codes. estimated_change_at_a_relaxed_volume_eV comes from the pressures and the bulk modulus, and isn't included in any value.", "lab_check": "This missed its check. In 16 scored cases in Pd–Cu–Si and Fe–Ni–B glasses, the main method's mean barrier was on average 58% from the measured activation energy of diffusion (as tabulated by Faupel et al., Rev. Mod. Phys., 2003), and too low in all, where our mark was 25%. So these single hops' barriers and rates shouldn't be taken for those of long-range diffusion. Changes between guests in one glass were off by a mean of 0.84 eV, or 95% of their measured size, and 29 of the 45 over 0.3 eV had the right sign. No solution energy was checked.", "known_errors": "Sites differ, so in nitrides and carbides a case's mean solution energy has a standard error of about 0.24 eV (34% of its typical size), and its mean barrier one of 0.23 eV (18%). In other hosts those are 0.16 eV (26%) and 0.18 eV (16%). A missed path leaves a barrier too high, and a missed site leaves a solution energy too high and usually its barrier too low. A settling of the glass that no run exposed counts as binding, and leaves a solution energy too low. The later rounds of the search lowered the first round's top by over 0.1 eV in 161 of 791 voids. In 5% of hops the motion across the top is chiefly the host's, so the barrier of the guest's own step may differ. In 15 cases, a search twice as hard from another seed moved 90 solution energies by a mean of 0.24 eV (31% of their mean size): 22 down and 14 up by over 0.1 eV, and at worst by 2.0. It moved 88 barriers by a mean of 0.29 eV (22% of their mean size): 22 down and 24 up by over 0.1 eV, and at worst by 2.5. It moved those 15 cases' mean barriers by a mean of 0.16 eV (12% of their mean size). Going from the one k-point to the mesh moved 1309 barriers of voids and vacancies by a mean of 0.05 eV (5% of their mean size), and a 3×3×3 mesh then moved 16 voids' barriers by a mean of 0.02 eV (1% of their mean size). VASP's r²SCAN, on the same structures, differed from 23 barriers by a mean of 0.005 eV (0.5% of their mean size). The test of a top's order left 13 voids' barriers unchanged, 12 of them in metallic glasses. Three more, in trial cells of nitrides, gave no comparison, as the repeat found a lower start. No larger cell was tried.", "the_host": {"cells": "3 periodic cells with no surface, chosen from four or five for a low energy and no strong Bragg peak, though so small a cell can be partly ordered or demixed. Learned potentials quenched them from the melt (NEP89, under 1 GPa, at about 10, 40 and 600 K/ps). The learned PET-MAD-S 1.6 annealed each briefly and kept whichever of 270 or more local disturbances, swaps of unlike atoms among them, lowered it, and r²SCAN relaxed it to about zero stress. Such a glass can still settle further, and a deposited film can be more porous, less pure or crystalline.", "atoms_in_a_cell": {"B": 30, "Ru": 78}, "in_r²SCAN_without_spin": {"density_g_cm3": 10.73, "one_cell's_rough_bulk_modulus_GPa": 310, "states_at_the_Fermi_level_per_eV_and_atom": 0.76, "mean_Bader_charges_e": {"B": -0.12, "Ru": 0.05}}}, "over_the_voids": {"solution_energy_eV": {"count": 6, "mean": {"PBEsol": 1.28, "RPBE": 1.27}, "r²SCAN's_range": [0.64, 1.9], "r²SCAN's_standard_error": 0.19, "methods'_agreement_beyond_0.05_eV": {"on_each_member's_sign": {"agree": 6, "disagree": 0}, "on_each_pair's_order": {"agree": 14, "disagree": 0, "too_close_to_tell": 1}}}, "barrier_eV": {"count": 6, "mean": {"r²SCAN": 1.51, "PBEsol": 1.58, "RPBE": 1.45}, "r²SCAN's_range": [0.7, 2.15], "r²SCAN's_standard_error": 0.2, "methods'_agreement_beyond_0.05_eV": {"on_each_member's_sign": {"agree": 6, "disagree": 0}, "on_each_pair's_order": {"agree": 14, "disagree": 0, "too_close_to_tell": 1}}}, "top_over_the_element_eV": {"count": 6, "mean": {"r²SCAN": 2.88, "PBEsol": 2.87, "RPBE": 2.72}, "r²SCAN's_range": [1.71], "r²SCAN's_standard_error": 0.25, "methods'_agreement_beyond_0.05_eV": {"on_each_member's_sign": {"agree": 6, "disagree": 0}, "on_each_pair's_order": {"agree": 13, "disagree": 0, "too_close_to_tell": 2}}}}, "voids": [{"cell": 1, "barrier_eV": {"PBEsol": 1.96, "RPBE": 1.75}, "end_over_start_eV": {"PBEsol": 1.07, "RPBE": 0.93}, "log10_of_the_hop's_rate_per_s": {"100 °C": {"r²SCAN": -11.0, "PBEsol": -13.6, "RPBE": -10.7, "spread": 2.9}, "400 °C": {"r²SCAN": -0.1, "PBEsol": -1.5, "RPBE": 0.0, "spread": 1.5}}, "in_r²SCAN": {"start's_distance_from_the_void_Å": 1.7, "at_the_start": {"neighbours": {"B": {"count": 2, "shortest_Å": 2.07, "mean_Å": 2.13}, "Ru": {"count": 9, "shortest_Å": 2.57, "mean_Å": 2.77}}, "charge_e": -0.23, "volume_Å³": 14.3, "moment_μB": 0.0}, "host_atoms_displaced_over_1_Å_at_the_start": {"B": 3, "Ru": 4}, "rise_in_the_cell's_pressure_on_insertion_GPa": 3.56, "estimated_change_at_a_relaxed_volume_eV": {"solution_energy": -0.15, "barrier": -0.2}, "at_the_top": {"neighbours": {"B": {"count": 3, "shortest_Å": 2.12, "mean_Å": 2.18}, "Ru": {"count": 8, "shortest_Å": 2.52, "mean_Å": 2.66}}, "charge_e": -0.32, "volume_Å³": 13.7, "moment_μB": 0.0}, "moving_most_across_the_top": "B, 2.1 Å from the guest", "at_the_end": {"neighbours": {"B": {"count": 3, "shortest_Å": 2.22, "mean_Å": 2.33}, "Ru": {"count": 9, "shortest_Å": 2.53, "mean_Å": 2.76}}, "charge_e": -0.15, "volume_Å³": 13.9, "moment_μB": 0.0}, "jump_Å": 2.32, "neighbours_left_behind": 7, "other_atoms_that_moved_over_1_Å": ["Ru 2.0", "B 1.6", "Ru 1.3", "B 1.1", "B 1.1", "B 1.0"], "band": [[0.0, 0.0], [0.1, 0.19], [0.5, 0.59], [1.1, 1.11], [1.3, 1.25], [1.6, 1.45], [2.0, 1.54], [2.1, 1.83], [2.3, 1.37], [2.3, 1.04], [2.3, 0.87]], "other_bands'_tops_eV": ["1.84", "2.73 (unfinished)", "3.39 (unfinished)", "3.83 (unfinished)"], "moved_with_spin": false, "rise_in_the_cell's_pressure_from_start_to_top_GPa": 1.75}}, {"cell": 1, "solution_energy_eV": {"r²SCAN": 1.55, "PBEsol": 1.52, "RPBE": 1.46}, "end_over_start_eV": {"PBEsol": 0.37}, "log10_of_the_hop's_rate_per_s": {"100 °C": {"r²SCAN": -8.9, "PBEsol": -11.2, "RPBE": -8.4, "spread": 2.8}, "400 °C": {"r²SCAN": 1.1, "PBEsol": -0.2, "RPBE": 1.3, "spread": 1.5}}, "in_r²SCAN": {"start's_distance_from_the_void_Å": 1.0, "at_the_start": {"neighbours": {"B": {"count": 1, "shortest_Å": 2.49, "mean_Å": 2.49}, "Ru": {"count": 10, "shortest_Å": 2.56, "mean_Å": 2.74}}, "charge_e": -0.18, "volume_Å³": 14.4, "moment_μB": 0.0}, "host_atoms_displaced_over_1_Å_at_the_start": {"B": 1, "Ru": 1}, "rise_in_the_cell's_pressure_on_insertion_GPa": 3.79, "estimated_change_at_a_relaxed_volume_eV": {"solution_energy": -0.18, "barrier": -0.16}, "at_the_top": {"neighbours": {"B": {"count": 3, "shortest_Å": 2.1, "mean_Å": 2.17}, "Ru": {"count": 10, "shortest_Å": 2.49, "mean_Å": 2.82}}, "charge_e": -0.25, "volume_Å³": 13.6, "moment_μB": 0.0}, "moving_most_across_the_top": "Ru, 2.6 Å from the guest", "at_the_end": {"neighbours": {"B": {"count": 4, "shortest_Å": 2.14, "mean_Å": 2.34}, "Ru": {"count": 10, "shortest_Å": 2.65, "mean_Å": 2.85}}, "charge_e": -0.12, "volume_Å³": 14.1, "moment_μB": 0.0}, "jump_Å": 3.08, "neighbours_left_behind": 8, "other_atoms_that_moved_over_1_Å": ["Ru 2.6", "Ru 2.5", "Ru 2.2"], "band": [[0.0, 0.0], [0.4, 0.17], [0.9, 0.33], [1.6, 1.37], [1.9, 1.33], [2.1, 1.36], [2.5, 1.6], [2.8, 1.66], [3.0, 1.35], [3.1, 0.68], [3.1, 0.47]], "other_bands'_tops_eV": ["1.76", "2.19 (unfinished)", "2.31 (unfinished)", "2.87 (unfinished)"], "moved_with_spin": false, "rise_in_the_cell's_pressure_from_start_to_top_GPa": 1.38}}, {"cell": 2, "took_the_site_of_a_host_atom": "Ru", "solution_energy_eV": {"r²SCAN": 1.9, "PBEsol": 1.8, "RPBE": 1.76}, "barrier_eV": {"r²SCAN": 1.23, "PBEsol": 1.27, "RPBE": 1.2}, "top_over_the_element_eV": {"r²SCAN": 3.13, "PBEsol": 3.07, "RPBE": 2.96}, "end_over_start_eV": {"r²SCAN": 0.93, "PBEsol": 0.92, "RPBE": 0.96}, "log10_of_the_hop's_rate_per_s": {"100 °C": {"r²SCAN": -3.7, "PBEsol": -4.2, "RPBE": -3.3, "spread": 0.9}, "400 °C": {"r²SCAN": 3.9, "PBEsol": 3.7, "RPBE": 4.2, "spread": 0.5}}, "in_r²SCAN": {"start's_distance_from_the_void_Å": 1.7, "at_the_start": {"neighbours": {"B": {"count": 2, "shortest_Å": 2.15, "mean_Å": 2.38}, "Ru": {"count": 10, "shortest_Å": 2.55, "mean_Å": 2.75}}, "charge_e": -0.22, "volume_Å³": 14.1, "moment_μB": 0.0}, "host_atoms_displaced_over_1_Å_at_the_start": {"B": 1, "Ru": 2}, "rise_in_the_cell's_pressure_on_insertion_GPa": 4.21, "estimated_change_at_a_relaxed_volume_eV": {"solution_energy": -0.22, "barrier": -0.03}, "at_the_top": {"neighbours": {"B": {"count": 2, "shortest_Å": 2.19, "mean_Å": 2.27}, "Ru": {"count": 8, "shortest_Å": 2.45, "mean_Å": 2.62}}, "charge_e": -0.24, "volume_Å³": 13.5, "moment_μB": 0.0}, "moving_most_across_the_top": "the guest", "at_the_end": {"neighbours": {"B": {"count": 1, "shortest_Å": 2.08, "mean_Å": 2.08}, "Ru": {"count": 9, "shortest_Å": 2.43, "mean_Å": 2.64}}, "charge_e": -0.34, "volume_Å³": 13.8, "moment_μB": 0.0}, "jump_Å": 3.24, "neighbours_left_behind": 9, "other_atoms_that_moved_over_1_Å": ["Ru 2.3", "Ru 1.6", "Ru 1.2", "B 1.2", "Ru 1.1", "B 1.1", "B 1.0"], "band": [[0.0, 0.0], [0.1, 0.11], [0.4, 0.43], [1.1, 0.68], [1.8, 1.14], [2.3, 1.27], [3.2, 0.86]], "other_bands'_tops_eV": ["1.37", "2.11", "1.13 (to no well)", "1.84 (to no well)"], "moved_with_spin": false, "rise_in_the_cell's_pressure_from_start_to_top_GPa": 0.25}}, {"cell": 2, "took_the_site_of_a_host_atom": "Ru", "solution_energy_eV": {"PBEsol": 1.39}, "end_over_start_eV": {"r²SCAN": 1.01, "PBEsol": 1.2, "RPBE": 1.01}, "log10_of_the_hop's_rate_per_s": {"100 °C": {"r²SCAN": -8.8, "PBEsol": -9.9, "RPBE": -7.8, "spread": 2.1}, "400 °C": {"r²SCAN": 1.1, "PBEsol": 0.5, "RPBE": 1.6, "spread": 1.1}}, "in_r²SCAN": {"start's_distance_from_the_void_Å": 2.4, "at_the_start": {"neighbours": {"B": {"count": 1, "shortest_Å": 2.33, "mean_Å": 2.33}, "Ru": {"count": 10, "shortest_Å": 2.53, "mean_Å": 2.81}}, "charge_e": -0.22, "volume_Å³": 15.6, "moment_μB": 0.0}, "host_atoms_displaced_over_1_Å_at_the_start": {"B": 5, "Ru": 2}, "rise_in_the_cell's_pressure_on_insertion_GPa": 3.83, "estimated_change_at_a_relaxed_volume_eV": {"solution_energy": -0.18, "barrier": -0.09}, "at_the_top": {"neighbours": {"B": {"count": 1, "shortest_Å": 2.38, "mean_Å": 2.38}, "Ru": {"count": 11, "shortest_Å": 2.55, "mean_Å": 2.8}}, "charge_e": -0.18, "volume_Å³": 14.8, "moment_μB": 0.0}, "moving_most_across_the_top": "Ru, 2.6 Å from the guest", "at_the_end": {"neighbours": {"B": {"count": 1, "shortest_Å": 2.27, "mean_Å": 2.27}, "Ru": {"count": 10, "shortest_Å": 2.51, "mean_Å": 2.65}}, "charge_e": -0.28, "volume_Å³": 13.6, "moment_μB": 0.0}, "jump_Å": 3.01, "neighbours_left_behind": 7, "other_atoms_that_moved_over_1_Å": ["Ru 2.8", "Ru 2.4", "Ru 2.4", "B 1.8", "B 1.7", "B 1.1", "Ru 1.0"], "band": [[0.0, 0.0], [0.6, 1.3], [1.2, 1.52], [1.6, 0.88], [1.3, 0.53], [2.1, 1.2], [2.5, 1.61], [2.6, 0.91], [3.0, 1.41], [3.0, 0.92], [3.0, 1.1]], "band's_warnings": ["neb_end_point"], "other_bands'_tops_eV": ["1.72"], "moved_with_spin": false, "rise_in_the_cell's_pressure_from_start_to_top_GPa": 0.85}}, {"cell": 3, "solution_energy_eV": {"r²SCAN": 1.01, "PBEsol": 0.99, "RPBE": 0.92}, "barrier_eV": {"r²SCAN": 0.7, "PBEsol": 0.45, "RPBE": 0.63}, "top_over_the_element_eV": {"r²SCAN": 1.71, "PBEsol": 1.44, "RPBE": 1.55}, "end_over_start_eV": {"r²SCAN": 0.2, "PBEsol": 0.18, "RPBE": 0.24}, "log10_of_the_hop's_rate_per_s": {"100 °C": {"r²SCAN": 3.4, "PBEsol": 6.9, "RPBE": 4.3, "spread": 3.5}, "400 °C": {"r²SCAN": 7.9, "PBEsol": 9.8, "RPBE": 8.4, "spread": 1.9}}, "in_r²SCAN": {"start's_distance_from_the_void_Å": 0.6, "at_the_start": {"neighbours": {"B": {"count": 3, "shortest_Å": 2.15, "mean_Å": 2.19}, "Ru": {"count": 9, "shortest_Å": 2.52, "mean_Å": 2.78}}, "charge_e": -0.22, "volume_Å³": 14.2, "moment_μB": 0.0, "atoms_near": "B -1.18 0.63 1.69; B 2.04 0.72 -0.39; B -0.97 -1.98 0.16; Ru 0.47 1.09 -2.22; Ru -2.47 -0.50 0.55; Ru 2.16 -0.77 1.25; Ru -0.15 -1.36 2.43; Ru -0.09 -2.20 -1.72; Ru 0.82 1.24 2.42; Ru -1.94 1.98 -0.94; Ru 2.24 -0.99 -1.71; Ru -1.80 -0.28 -2.39; Ru 0.63 -3.21 0.59; Ru -1.34 2.66 1.90"}, "host_atoms_displaced_over_1_Å_at_the_start": {"B": 2}, "rise_in_the_cell's_pressure_on_insertion_GPa": 4.02, "estimated_change_at_a_relaxed_volume_eV": {"solution_energy": -0.23, "barrier": 0.09}, "at_the_top": {"neighbours": {"B": {"count": 3, "shortest_Å": 2.09, "mean_Å": 2.2}, "Ru": {"count": 9, "shortest_Å": 2.48, "mean_Å": 2.77}}, "charge_e": -0.17, "volume_Å³": 13.8, "moment_μB": 0.0}, "moving_most_across_the_top": "the guest", "at_the_end": {"neighbours": {"B": {"count": 3, "shortest_Å": 2.18, "mean_Å": 2.27}, "Ru": {"count": 9, "shortest_Å": 2.5, "mean_Å": 2.77}}, "charge_e": -0.2, "volume_Å³": 13.9, "moment_μB": 0.0}, "jump_Å": 2.23, "neighbours_left_behind": 7, "other_atoms_that_moved_over_1_Å": ["Ru 1.8", "B 1.7"], "band": [[0.0, 0.0], [0.2, 0.14], [0.4, 0.13], [0.3, 0.17], [0.5, 0.43], [0.7, 0.45], [0.9, 0.69], [1.4, 0.63], [2.1, 0.42], [2.2, 0.29], [2.2, 0.28]], "band's_warnings": ["neb_end_point"], "other_bands'_tops_eV": ["1.58", "1.60 (unfinished)", "1.92 (unfinished)", "2.01 (unfinished)", "2.76 (unfinished)", "3.71 (unfinished)"], "moved_with_spin": false, "rise_in_the_cell's_pressure_from_start_to_top_GPa": -0.92}}, {"cell": 3, "took_the_site_of_a_host_atom": "Ru", "solution_energy_eV": {"r²SCAN": 0.64, "PBEsol": 0.46, "RPBE": 0.53}, "barrier_eV": {"r²SCAN": 2.15, "PBEsol": 2.34, "RPBE": 2.02}, "top_over_the_element_eV": {"r²SCAN": 2.8, "PBEsol": 2.81, "RPBE": 2.55}, "end_over_start_eV": {"r²SCAN": 1.96, "PBEsol": 2.14, "RPBE": 1.82}, "log10_of_the_hop's_rate_per_s": {"100 °C": {"r²SCAN": -16.2, "PBEsol": -18.8, "RPBE": -14.4, "spread": 4.4}, "400 °C": {"r²SCAN": -3.0, "PBEsol": -4.4, "RPBE": -2.0, "spread": 2.4}}, "in_r²SCAN": {"start's_distance_from_the_void_Å": 1.9, "at_the_start": {"neighbours": {"B": {"count": 2, "shortest_Å": 2.22, "mean_Å": 2.22}, "Ru": {"count": 9, "shortest_Å": 2.66, "mean_Å": 2.77}}, "charge_e": -0.17, "volume_Å³": 14.8, "moment_μB": 0.0}, "host_atoms_displaced_over_1_Å_at_the_start": {"B": 2, "Ru": 1}, "rise_in_the_cell's_pressure_on_insertion_GPa": 3.3, "estimated_change_at_a_relaxed_volume_eV": {"solution_energy": -0.16, "barrier": -0.12}, "at_the_top": {"neighbours": {"B": {"count": 3, "shortest_Å": 2.18, "mean_Å": 2.31}, "Ru": {"count": 10, "shortest_Å": 2.62, "mean_Å": 2.84}}, "charge_e": -0.17, "volume_Å³": 14.4, "moment_μB": 0.0, "atoms_near": "B -0.40 2.12 0.33; B -2.00 1.22 0.20; B 1.59 1.11 -1.42; Ru 2.62 -0.03 -0.04; Ru -1.42 -1.47 -1.70; Ru -0.30 -0.53 2.60; Ru -1.21 1.74 -1.66; Ru -0.83 -2.54 0.68; Ru 1.20 -1.02 -2.34; Ru -2.66 -0.97 0.37; B 0.29 -2.61 -1.23; Ru 1.71 -2.41 0.35; Ru -1.07 1.87 2.25; Ru 1.48 2.43 1.52; Ru 0.96 3.10 -1.00; Ru 2.05 -1.16 2.59"}, "moving_most_across_the_top": "B, 4.7 Å from the guest", "at_the_end": {"neighbours": {"B": {"count": 3, "shortest_Å": 2.18, "mean_Å": 2.3}, "Ru": {"count": 10, "shortest_Å": 2.65, "mean_Å": 2.86}}, "charge_e": -0.17, "volume_Å³": 14.7, "moment_μB": 0.0}, "jump_Å": 2.02, "neighbours_left_behind": 4, "other_atoms_that_moved_over_1_Å": ["Ru 1.9", "Ru 1.7", "B 1.1", "Ru 1.1"], "band": [[0.0, 0.0], [0.1, 0.12], [0.1, 0.15], [0.3, 0.07], [0.5, 0.62], [0.8, 1.2], [1.1, 1.65], [1.5, 2.08], [1.7, 2.09], [1.8, 2.19], [2.0, 2.06]], "other_bands'_tops_eV": ["2.65 (unfinished)", "3.57 (unfinished)"], "moved_with_spin": false, "rise_in_the_cell's_pressure_from_start_to_top_GPa": 1.14}}], "run_times": ["a search for paths on the learned potential PET-MAD-S 1.6 (109 atoms): 5,228 s on 16 vCPUs (Intel Xeon).", "r²SCAN relaxations and elastic bands in our DFT code, for a guest in a void, 18 runs (109 atoms): 35 to 227 s each on one H100.", "searches for saddles and their ends with a learned potential, and not DFT, 7 runs (109 atoms): 35 to 149 s each on one shared H100.", "searches for lower electronic states, and single points in r²SCAN, PBEsol and RPBE, in our DFT code, 7 runs (108 to 109 atoms): 31 to 101 s each on one H100.", "a search for paths on the learned potential PET-MAD-S 1.6, 2 runs (109 atoms): 2,113 to 2,916 s each on 4 vCPUs (AMD EPYC, AMD EPYC 9755).", "r²SCAN relaxation of an element's crystal in our DFT code (1 atoms): 9 s on 8 vCPUs (AMD EPYC).", "PBEsol relaxation of an element's crystal in our DFT code (1 atoms): 9 s on 8 vCPUs (AMD EPYC).", "RPBE relaxation of an element's crystal in our DFT code (1 atoms): 8 s on 8 vCPUs (AMD EPYC).", "searches for lower electronic states, and single points in r²SCAN, PBEsol and RPBE, in our DFT code, 2 runs (108 atoms): 33 to 41 s each on one H200."]}